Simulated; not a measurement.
{"formula": "Ba8Bi4O17", "space_group": "Cm", "property": "effective masses", "method": {"name": "r²SCAN without spin–orbit coupling or phonons, as the bare bands' conductivity masses, averaged over each edge's carriers at 300 K", "program": "The DFT code and BoltzTraP2 26.3.1", "known_error": "In our tests against HSE06 with spin–orbit coupling, r²SCAN's mean masses were 8% off for the electrons of 12 semiconductors and 13% off for the holes of nine, which were mostly too light."}, "notes": ["A carrier's mass is the harmonic mean over directions.", "The distance to the next band is the least at one k-point, among the states within 0.1 eV of the edge.", "Spin–orbit coupling on its heavy atoms can change the masses markedly.", "Coordinates of k are in the reciprocal axes of the conventional cell.", "The remaining notes are on the crystal's structure and ground state.", "The gap in r²SCAN is typically 20 to 30% too narrow, by our tests."], "caution": "The crystal's structure or ground state is in some doubt; see the notes after the results.", "values": {"electron_mass_mₑ": 1.7, "electron_masses_by_direction_mₑ": {"at 5° from c": 0.78, "along b": 3.3, "at 5° from the normal to the bc plane": 7.8}, "electron_density_of_states_mass_mₑ": 2.3, "effective_density_of_conduction_states_at_300_K_per_cm3": 8.6e+19, "conduction_bottom_at": "zone-boundary point k = (0, 0, 0.5)", "distance_to_the_next_conduction_band_eV": 0.66, "hole_mass_mₑ": 1.4, "hole_masses_by_direction_mₑ": {"at 2° from c": 0.78, "along b": 1.3, "at 2° from the normal to the bc plane": 9.9}, "hole_density_of_states_mass_mₑ": 1.6, "effective_density_of_valence_states_at_300_K_per_cm3": 5.2e+19, "valence_top_at": "zone-boundary point k = (0, 0, 0.5)", "distance_to_the_next_valence_band_eV": 0.76}, "structure": {"cell": {"a": 19.806, "b": 8.801, "c": 6.284, "beta": 107.24}, "sites": [["Ba", "2a", 0, 0, 0], ["Ba", "2a", 0.3643, 0, 0.3025], ["Ba", "4b", 0.0204, 0.2381, 0.5123], ["Ba", "4b", 0.1906, 0.2364, 0.1719], ["Ba", "4b", 0.3287, 0.2563, 0.7841], ["Bi", "2a", 0.1789, 0, 0.654], ["Bi", "2a", 0.514, 0, 0.0137], ["Bi", "2a", 0.6747, 0, 0.6546], ["Bi", "2a", 0.8414, 0, 0.3322], ["O", "2a", 0.1116, 0, 0.3262], ["O", "2a", 0.0905, 0, 0.7783], ["O", "2a", 0.2663, 0, 0.5264], ["O", "2a", 0.25, 0, 0.9778], ["O", "2a", 0.459, 0, 0.6762], ["O", "2a", 0.5703, 0, 0.3655], ["O", "2a", 0.6081, 0, 0.94], ["O", "2a", 0.7398, 0, 0.4316], ["O", "2a", 0.7791, 0, 0.984], ["O", "2a", 0.8899, 0, 0.6787], ["O", "2a", 0.9431, 0, 0.3054], ["O", "4b", 0.1758, 0.2428, 0.6555], ["O", "4b", 0.331, 0.2674, 0.3358], ["O", "4b", 0.4658, 0.1976, 0.0674]], "relaxed_in": "r²SCAN", "starting_structure": "a calculated one from the Materials Project"}, "ground_state": {"method": "r²SCAN", "program": "dft", "energy_above_hull_meV_per_atom": 10, "magnetic_order": "none"}, "notes_on_the_results": {"notes": ["The remaining notes are on the crystal's structure and ground state.", "The crystal's relaxation moved far from the starting structure."]}, "run_times": {"this_property": ["r²SCAN single point with band energies, 5 runs (29 atoms, 24 k-points): from 23 s (bands at 33 k-points) to 2.2 min (bands at 320 k-points) on 16 vCPUs (AMD EPYC), summing to 8.7 min.", "BoltzTraP2, band interpolation and Boltzmann transport (29 atoms, 2 bands, 475 irreducible k-points): 3 s on 4 vCPUs (Intel Xeon).", "Together these used 2.3 vCPU-hours."]}}